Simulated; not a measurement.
{"formula": "BiCuOSe", "space_group": "P4/nmm", "property": "the elastic constants, and the bulk, shear and Young's moduli", "method": {"name": "small strains, starting from the crystal as relaxed in LDA", "program": "our DFT code", "run_in": "LDA", "as_run": ["Our DFT code strained the relaxed crystal, in LDA."], "in_general": "The cell is strained slightly along each independent direction, its atoms are relaxed, and the elastic constants are read from the stresses, in the ground state's own method and magnetic order. The moduli are Hill's means for a dense polycrystal at 0 K. They say how a perfect crystal gives at first, and nothing of when it yields or breaks. Our DFT code, VASP or ABINIT gives the forces and stresses, and our own scripts fit the constants to them. Outside our DFT code they also relax the atoms, and they correct VASP's stress for its cutoff."}, "notes": ["Our DFT code strained the relaxed crystal, in LDA."], "structure": {"origin_choice": 2, "cell": {"a": 3.858, "c": 8.816}, "sites": [["Bi", "2c", 0.25, 0.25, 0.3576], ["Cu", "2a", 0.75, 0.25, 0], ["O", "2b", 0.75, 0.25, 0.5], ["Se", "2c", 0.25, 0.25, 0.8279]], "relaxed_in": "LDA", "starting_structure": "a calculated one from the Materials Project"}, "values": {"bulk_modulus_in_GPa": 95, "shear_modulus_in_GPa": 38, "Young's_modulus_in_GPa": 101}, "notes_on_the_results": {"notes": ["Elastic constants in GPa (atoms relaxed under strains of about 1%, x along a and y in the plane of a and b): C₁₁ = 168, C₁₂ = 74.9, C₁₃ = 71.4, C₃₃ = 110, C₄₄ = 35.2, C₆₆ = 48.1.", "A polycrystal, by Hill's mean: bulk modulus 95.5 GPa, shear modulus 38.0 GPa, Young's modulus 101 GPa, Poisson's ratio 0.32."]}, "run_times": {"this_calculation": ["Our DFT code, LDA relaxation in a fixed cell for the elastic constants, 5 runs (8 atoms, 2,592 k-points): from 8 s (1 step) to 2.0 min (6 steps) on 16 vCPUs (AMD EPYC), summing to 6.2 min.", "Our DFT code, LDA single point for the elastic constants (8 atoms, 2,592 k-points): 28 s on 4 vCPUs (AMD EPYC).", "Together these used 1.7 vCPU-hours."]}}